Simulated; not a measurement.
{"formula": "TiAl2", "space_group": "I4_1/amd", "property": "phonon spectrum", "method": {"name": "harmonic phonons by finite displacements in r²SCAN", "program": "The DFT code for the forces and phonopy 4.13 for the interpolation, with our own scripts for the force constants and sums", "known_error": "In our tests on crystals that r²SCAN makes metals without moments, the entropy at 298 K was typically 2% from the measured one and at worst 13% too low (13 crystals), the highest optical frequency at Γ, without any longitudinal shift, typically 4% and at worst 14% (14), and the zone's boundary wasn't tested."}, "notes": ["The force constants are from frozen waves at 10 distinct wavevectors, on a superlattice that is at least 11 Å across.", "The electrons are smeared by 0.15 eV, which weakens any anomaly that comes from the Fermi surface.", "The sums over the modes are given whether or not the crystal survives to each temperature, and leave out anharmonicity, thermal expansion and the electrons' part.", "The k-points can move a metal's low modes far: in our tests a denser mesh raised one by half in one metal, and made a large imaginary one real in another.", "An instability that the Fermi surface causes between the calculated wavevectors could be missed, as could a weak one to a uniform strain.", "The Debye temperature is that of a Debye spectrum with the same mean frequency, and can lie far from the usual one, which rests on the sound waves.", "The dispersion's lines are in the reciprocal axes of the conventional cell, and run from Γ up to the wave that doubles the primitive cell.", "Wavevectors q are in the reciprocal axes of the conventional cell."], "values": {"has_imaginary_modes": false, "highest_frequency_cm-1": 394, "optical_frequencies_at_gamma_cm-1": [133, 133, 141, 141, 192, 194, 232, 232, 247, 247, 256, 268, 269, 275, 275, 280, 299, 299, 299, 300, 311, 311, 314, 332, 332, 338, 340, 340, 353, 368, 368, 371, 371], "frequencies_at_zone_boundary_cm-1": {"q = (0, 0, 1)": [67, 67, 75, 75, 106, 106, 190, 190, 200, 200, 244, 244, 260, 260, 269, 269, 272, 272, 293, 293, 296, 296, 300, 300, 321, 321, 322, 322, 342, 342, 348, 348, 368, 368, 372, 372], "q = (1/2, 1/2, 0)": [163, 163, 177, 177, 178, 178, 185, 185, 187, 187, 220, 220, 227, 227, 240, 240, 246, 246, 273, 273, 273, 273, 277, 277, 322, 322, 334, 334, 338, 338, 363, 363, 363, 363, 394, 394], "q = (1/2, 0, 1/2)": [170, 171, 184, 193, 196, 201, 207, 209, 209, 219, 224, 229, 229, 233, 242, 242, 249, 263, 266, 278, 282, 293, 296, 305, 305, 322, 322, 327, 330, 334, 336, 340, 345, 346, 353, 358]}, "dispersion_cm-1": {"(ζ, 0, 0)": {"ζ = 0": [0, 0, 0, 133, 133, 141, 141, 192, 194, 232, 232, 247, 247, 256, 268, 269, 275, 275, 280, 299, 299, 299, 300, 311, 311, 314, 332, 332, 338, 340, 340, 353, 368, 368, 371, 371], "ζ = 1/2": [170, 171, 184, 191, 199, 203, 206, 207, 209, 219, 224, 227, 233, 234, 238, 241, 250, 264, 266, 276, 284, 293, 296, 304, 306, 321, 326, 326, 327, 334, 337, 339, 345, 346, 353, 358], "ζ = 1": [67, 67, 75, 75, 106, 106, 190, 190, 200, 200, 244, 244, 260, 260, 269, 269, 272, 272, 293, 293, 296, 296, 300, 300, 321, 321, 322, 322, 342, 342, 348, 348, 368, 368, 372, 372]}, "(ζ, ζ, 0)": {"ζ = 0": [0, 0, 0, 133, 133, 141, 141, 192, 194, 232, 232, 247, 247, 256, 268, 269, 275, 275, 280, 299, 299, 299, 300, 311, 311, 314, 332, 332, 338, 340, 340, 353, 368, 368, 371, 371], "ζ = 1/4": [117, 143, 163, 165, 169, 169, 210, 213, 217, 219, 229, 237, 237, 242, 245, 253, 260, 262, 266, 276, 282, 284, 294, 301, 305, 312, 313, 330, 338, 339, 345, 348, 357, 359, 375, 379], "ζ = 1/2": [163, 163, 177, 177, 178, 178, 185, 185, 187, 187, 220, 220, 227, 227, 240, 240, 246, 246, 273, 273, 273, 273, 277, 277, 322, 322, 334, 334, 338, 338, 363, 363, 363, 363, 394, 394]}, "(0, 0, ζ)": {"ζ = 0": [0, 0, 0, 133, 133, 141, 141, 192, 194, 232, 232, 247, 247, 256, 268, 269, 275, 275, 280, 299, 299, 299, 300, 311, 311, 314, 332, 332, 338, 340, 340, 353, 368, 368, 371, 371], "ζ = 1/2": [36, 36, 54, 105, 105, 153, 167, 167, 219, 219, 224, 254, 255, 255, 268, 269, 274, 274, 284, 298, 298, 300, 300, 306, 315, 315, 329, 329, 341, 341, 342, 352, 368, 368, 371, 371], "ζ = 1": [67, 67, 75, 75, 106, 106, 190, 190, 200, 200, 244, 244, 260, 260, 269, 269, 272, 272, 293, 293, 296, 296, 300, 300, 321, 321, 322, 322, 342, 342, 348, 348, 368, 368, 372, 372]}}, "density_of_states": {"bin_width_cm-1": 20, "percent_of_modes": [0, 0, 0, 0, 1, 1, 2, 3, 6, 7, 8, 10, 9, 8, 10, 8, 11, 10, 6, 1]}, "mean_frequency_cm-1": 265, "mean_frequency_by_element_cm-1": {"Ti": 234, "Al": 280}, "debye_temperature_of_the_mean_frequency_K": 508, "widest_gap_cm-1": 0, "zero_point_energy_meV_per_atom": 49.2, "vibrational_free_energy_meV_per_atom": {"50 K": 49, "100 K": 48, "200 K": 39, "298 K": 21, "600 K": -74, "1000 K": -259}, "vibrational_entropy_J_per_K_mol_atoms": {"50 K": 0.5, "100 K": 3.8, "200 K": 13.5, "298 K": 21.6, "600 K": 37.8, "1000 K": 50.2}, "isochoric_heat_capacity_J_per_K_mol_atoms": {"50 K": 1.7, "100 K": 9.0, "200 K": 18.5, "298 K": 21.7, "600 K": 24.1, "1000 K": 24.6}, "isochoric_specific_heat_at_298_K_J_per_g_K": 0.638, "mean_on_site_force_constant_N_per_m": {"Ti": 168, "Al": 132}, "rms_displacement_along_one_axis_at_298_K_Å": {"Ti": 0.064, "Al": 0.072}, "rms_displacement_along_one_axis_at_0_K_Å": {"Ti": 0.041, "Al": 0.049}, "rms_displacement_by_axis_at_298_K_Å": {"Ti": {"c": 0.062, "perpendicular to c": 0.065}, "Al": {"c": 0.073, "perpendicular to c": 0.071}}}, "structure": {"origin_choice": 2, "cell": {"a": 3.95, "c": 24.167}, "sites": [["Ti", "8e", 0, 0.25, 0.2971], ["Al", "8e", 0, 0.25, 0.125], ["Al", "8e", 0, 0.25, 0.7887]], "relaxed_in": "r²SCAN", "starting_structure": "a calculated one from the Materials Project"}, "ground_state": {"method": "r²SCAN", "program": "dft", "energy_above_hull_meV_per_atom": 0, "magnetic_order": "none"}, "notes_on_the_results": {"notes": ["The zone's boundary is listed only where a wave doubles the cell. The softest mode there has 53% of its kinetic energy on Al and 47% on Ti, and moves the atoms mostly perpendicular to c.", "The spectrum has no gap wider than 6 cm⁻¹."]}, "run_times": {"this_property": ["r²SCAN single point (12 atoms, 800 k-points): 23 s on 4 vCPUs (Intel Xeon).", "r²SCAN single point, 60 runs: from 21 s (12 atoms, 800 k-points) to 9.9 min (48 atoms, 200 k-points) on 16 vCPUs, summing to 2.6 h.", "phonopy, phonon spectrum and thermal properties from given force constants (12 atoms): 2 s on 4 vCPUs (AMD EPYC).", "phonopy, phonon density of states from given force constants (12 atoms): 2 s on 4 vCPUs (AMD EPYC).", "phonopy, phonon dispersion from given force constants (12 atoms): 2 s on 4 vCPUs (AMD EPYC).", "Together these used 42 vCPU-hours."]}}